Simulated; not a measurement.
{"material": "amorphous SiO₂/largely crystalline HfO₂ with an oxide layer of 75% Nb and 25% Sr", "family": "dipole layers between amorphous silica and largely crystalline hafnia", "design": {"dopant": "Sr", "codopant": "Nb", "share": 75}, "added_cations_1e14_per_cm2": {"Nb": 5.44, "Sr": 1.81}, "method": "Learned potentials made this structure. NEP89 quenched the two films, and PET-MAD relaxed them, and then, with every mass set to 25 u, melted the middle of the stack at 5000 K, held it at 3200 K for 4.5 ps, cooled it to 1400 K in 9 ps and then to 100 K, and relaxed it. r²SCAN at 500 eV (PAW, Γ point, dipole correction) then relaxed it for up to 12 steps, towards 0.12 eV/Å. Atoms tagged 0 stayed where the potentials put them, and those tagged 2 moved as one body. The undoped stacks' and crystalline oxides' values were calculated beforehand in the DFT code, with the same PAW files. A threshold shift is the vacuum step of a blank, which is the same stack with a layer of HfO₂, less this stack's.", "check_against_measurements": "This method missed its check: for six elements, differences between mean shifts were 0.32 V off, where 0.25 was allowed and predicting no change gives 0.44. That supports a large change's direction, and not its size. The other quantities are unchecked. No measured shift was compared for Nb. Measured with Sr alone, in other stacks: the most negative of five caps of unknown dose (Kirsch et al., Applied Physics Letters, 2008), whose shifts were 0.25 to 0.6 V in size (Sivasubramani et al., VLSI Symposium 2007).", "limits": "There is no silicon channel, gate metal or fixed charge, and the layer was put at the interface by hand. The potentials have no explicit long-range electrostatics. PET-MAD's energies favour large dipoles more than r²SCAN's do, so it probably exaggerates differences between layers. The slab's free faces can set its gap. The melt's height is fixed by an assumed volume for each oxide, which the added thickness mostly repeats.", "note": "This is one small glass. Its step scatters from glass to glass by 0.6 to 1.2 V, depending on the layer, so only the mean of many is a prediction. A state's shares are as the DFT code divides it among the atoms, and another division would give other shares.", "zero_of_the_shifts": "The blank only adds HfO₂ to HfO₂, which should shift nothing, yet its vacuum step lies 0.26 ± 0.05 V from that of the stack with no layer, for an unknown cause. So the zero of these shifts is unsure by about that much, and those from the blank were mostly more negative than the measured ones.", "threshold_shift_of_all_cells_V": {"mean": -0.516, "standard_error": 0.071, "cells": 128, "mean_from_the_stack_with_no_layer": -0.252}, "r2SCAN": {"vacuum_step_hafnia_less_silica_eV": -1.969, "slab_gap_eV": 1.435, "highest_filled_state_shares": {"Si": 0.07, "O": 0.93, "Hf": 0.0, "Nb": 0.0, "Sr": 0.0}, "lowest_empty_state_shares": {"Si": 0.0, "O": 0.33, "Hf": 0.08, "Nb": 0.59, "Sr": 0.0}, "threshold_shift_V": 0.722, "largest_force_left_eV_per_angstrom": 1.002, "dopants": {"Nb": {"effective_coordination_number": 4.4, "oxygen_bond_angstrom": 1.903, "share_of_its_oxygens_on_Si": 0.27, "share_of_its_oxygens_on_Hf": 0.54}, "Sr": {"effective_coordination_number": 4.2, "oxygen_bond_angstrom": 2.479, "share_of_its_oxygens_on_Si": 0.5, "share_of_its_oxygens_on_Hf": 0.25}}, "Si_O_Si_bridges": 42, "oxygens_on_one_Si": 12, "O_O_bonds": 0}, "structure_from_the_learned_potentials": {"cell_angstrom": [10.5, 10.5, 30.0], "elements": "Si O O O O O O Si O Si O O Si O Si Si O O O O O O O Si O Si Si Si O Si O O Si O Si O O O Si Si O O O O O O Si Si O O O O O O Si Si O O O O O Si Si O O O O Si O Si O Si Hf O O Hf O O Hf Hf Hf O O Hf O O Hf O O O O O O Hf Hf O O Hf O O O O O O O O Hf O O Hf O O Hf Hf O O Hf O O O O O O Hf O Hf O O O Hf O O O Hf Hf Hf Hf O O O O O Hf Hf O O O O Nb O Nb O Nb Nb Nb O O O O Sr Sr O O O O O O O Nb", "tags": "1110101010101110100110010101011000111110100101100001110011010011010000012111122211122211212122121112111211122212212212112221211112122121212122221111111111111111111111111", "positions_angstrom": [[7.137, 3.575, 13.24], [3.051, 10.444, 11.026], [0.093, 5.769, 12.84], [4.388, 4.452, 6.29], [3.571, 7.931, 11.067], [7.135, 4.186, 6.223], [0.208, 0.72, 12.164], [8.097, 5.47, 6.599], [7.304, 2.206, 12.372], [2.338, 1.19, 6.034], [6.482, 1.31, 10.01], [5.652, 2.505, 7.668], [5.786, 6.286, 9.228], [7.217, 6.705, 9.951], [9.695, 4.751, 11.973], [0.326, 8.301, 8.66], [5.232, 9.794, 15.258], [5.387, 7.601, 8.268], [7.51, 8.94, 7.201], [6.559, 10.227, 12.22], [3.506, 5.795, 12.578], [2.685, 3.723, 8.002], [7.8, 0.941, 7.792], [0.784, 2.081, 11.45], [9.202, 10.196, 5.646], [6.3, 1.157, 11.606], [0.176, 9.542, 5.977], [3.325, 6.279, 11.018], [9.549, 5.746, 5.898], [3.448, 1.494, 11.202], [9.441, 5.392, 10.538], [5.148, 8.707, 6.006], [6.307, 1.23, 8.439], [0.181, 9.492, 7.591], [2.383, 8.992, 11.003], [2.763, 4.076, 17.241], [9.419, 7.804, 9.381], [4.851, 5.976, 10.465], [8.744, 6.311, 9.439], [5.132, 10.328, 6.262], [8.253, 4.624, 12.729], [1.743, 5.409, 6.062], [5.978, 4.854, 8.504], [2.07, 5.764, 10.285], [0.517, 6.892, 7.869], [3.572, 2.059, 9.686], [4.441, 5.058, 13.62], [0.481, 6.482, 6.295], [0.49, 7.967, 5.51], [2.345, 2.781, 5.577], [3.814, 0.568, 5.717], [3.553, 3.933, 14.377], [1.407, 8.804, 9.726], [10.34, 3.291, 11.92], [2.765, 4.144, 6.432], [6.256, 7.944, 6.937], [5.741, 4.347, 12.975], [4.993, 6.219, 14.634], [8.501, 5.274, 8.174], [4.82, 1.703, 11.985], [6.557, 0.323, 5.599], [7.849, 10.387, 6.53], [5.174, 6.214, 16.266], [1.544, 8.804, 12.383], [1.267, 0.123, 5.405], [0.996, 2.188, 9.809], [5.297, 0.058, 7.888], [2.272, 2.344, 8.748], [1.971, 1.234, 7.618], [5.749, 4.013, 7.114], [7.004, 6.656, 6.319], [0.066, 6.246, 14.371], [9.917, 2.297, 24.16], [2.536, 9.12, 19.24], [4.394, 3.986, 20.89], [0.613, 5.992, 20.501], [7.081, 7.572, 20.957], [3.519, 4.046, 24.586], [2.077, 7.544, 23.065], [4.668, 5.794, 24.153], [2.976, 3.957, 19.274], [4.014, 7.114, 16.95], [1.781, 5.882, 18.91], [9.915, 5.796, 24.168], [5.917, 5.795, 22.568], [5.959, 0.544, 24.534], [0.408, 2.053, 20.489], [1.492, 4.04, 20.822], [8.768, 7.547, 24.595], [4.701, 7.695, 20.182], [8.771, 0.553, 24.595], [1.812, 0.511, 20.92], [8.768, 4.045, 24.59], [4.666, 9.292, 24.158], [0.755, 9.298, 20.248], [0.667, 9.289, 22.583], [6.996, 4.087, 20.886], [6.454, 2.992, 16.615], [9.918, 7.788, 20.332], [0.71, 4.048, 24.533], [4.936, 10.043, 18.503], [5.413, 4.676, 16.683], [7.494, 9.364, 19.055], [3.195, 9.293, 22.771], [9.092, 5.867, 15.031], [4.517, 0.522, 20.778], [3.268, 7.28, 18.767], [8.446, 2.297, 22.771], [0.711, 0.546, 24.533], [7.332, 7.546, 23.061], [9.438, 5.511, 19.488], [3.519, 7.544, 24.585], [9.918, 9.296, 24.17], [5.597, 5.787, 20.513], [8.446, 9.298, 22.784], [3.191, 5.795, 22.77], [8.139, 0.838, 18.857], [0.674, 2.295, 22.577], [9.106, 8.986, 12.461], [7.073, 0.719, 20.782], [0.665, 5.799, 22.581], [3.198, 2.293, 22.776], [5.96, 4.051, 24.533], [5.564, 2.326, 20.514], [3.52, 0.542, 24.589], [5.826, 9.438, 20.366], [9.096, 7.828, 17.424], [8.154, 4.063, 17.296], [0.522, 9.763, 18.086], [7.333, 0.547, 23.067], [1.846, 7.518, 20.98], [8.444, 5.797, 22.78], [5.959, 7.541, 24.529], [8.28, 7.477, 19.253], [7.33, 4.048, 23.061], [3.137, 0.576, 19.189], [4.666, 2.294, 24.166], [6.808, 2.549, 18.823], [5.92, 2.301, 22.583], [6.603, 6.952, 16.564], [0.709, 7.547, 24.543], [5.92, 9.29, 22.576], [2.081, 4.044, 23.06], [2.082, 0.543, 23.062], [2.821, 0.369, 17.082], [1.646, 2.143, 18.948], [4.793, 2.033, 15.987], [10.398, 10.387, 15.096], [0.602, 0.522, 16.746], [4.265, 5.515, 19.042], [8.101, 4.202, 19.094], [7.754, 8.531, 14.602], [4.818, 0.288, 16.639], [2.143, 3.797, 15.604], [8.271, 7.35, 15.841], [1.232, 2.22, 15.729], [7.268, 3.04, 14.772], [4.208, 2.339, 18.944], [9.211, 2.768, 19.734], [6.774, 7.946, 12.258], [7.464, 0.397, 14.476], [0.14, 7.842, 14.532], [1.118, 5.336, 15.214], [6.974, 5.878, 19.018], [6.878, 0.867, 16.981], [2.297, 2.264, 12.043], [9.558, 1.293, 17.415], [9.823, 0.335, 20.148], [0.06, 9.53, 13.252]]}, "structure_after_r2SCAN": {"cell_angstrom": [10.5, 10.5, 30.0], "elements": "Si O O O O O O Si O Si O O Si O Si Si O O O O O O O Si O Si Si Si O Si O O Si O Si O O O Si Si O O O O O O Si Si O O O O O O Si Si O O O O O Si Si O O O O Si O Si O Si Hf O O Hf O O Hf Hf Hf O O Hf O O Hf O O O O O O Hf Hf O O Hf O O O O O O O O Hf O O Hf O O Hf Hf O O Hf O O O O O O Hf O Hf O O O Hf O O O Hf Hf Hf Hf O O O O O Hf Hf O O O O Nb O Nb O Nb Nb Nb O O O O Sr Sr O O O O O O O Nb", "tags": "1110101010101110100110010101011000111110100101100001110011010011010000012111122211122211212122121112111211122212212212112221211112122121212122221111111111111111111111111", "positions_angstrom": [[7.096, 4.073, 13.163], [3.066, 10.488, 10.931], [0.28, 5.81, 12.813], [4.388, 4.452, 6.29], [3.526, 8.007, 10.987], [7.135, 4.186, 6.223], [0.0, 0.783, 12.143], [8.097, 5.47, 6.599], [7.1, 2.712, 12.278], [2.338, 1.19, 6.034], [6.454, 1.362, 10.018], [5.652, 2.505, 7.668], [5.767, 6.283, 9.222], [7.207, 6.688, 9.953], [9.813, 4.875, 11.926], [0.326, 8.301, 8.66], [5.413, 10.54, 15.229], [5.387, 7.601, 8.268], [7.51, 8.94, 7.201], [6.884, 10.62, 12.339], [3.31, 5.897, 12.45], [2.685, 3.723, 8.002], [7.8, 0.941, 7.792], [0.706, 2.097, 11.425], [9.202, 10.196, 5.646], [6.316, 1.424, 11.629], [0.176, 9.542, 5.977], [3.227, 6.369, 10.881], [9.549, 5.746, 5.898], [3.411, 1.517, 11.206], [9.54, 5.475, 10.485], [5.148, 8.707, 6.006], [6.307, 1.23, 8.439], [0.181, 9.492, 7.591], [2.348, 9.072, 11.009], [2.967, 4.799, 17.279], [9.362, 7.84, 9.298], [4.756, 5.99, 10.39], [8.743, 6.332, 9.41], [5.132, 10.328, 6.262], [8.39, 4.914, 12.717], [1.743, 5.409, 6.062], [5.978, 4.854, 8.504], [1.97, 5.915, 10.127], [0.517, 6.892, 7.869], [3.554, 2.131, 9.718], [4.408, 5.546, 13.534], [0.481, 6.482, 6.295], [0.49, 7.967, 5.51], [2.345, 2.781, 5.577], [3.814, 0.568, 5.717], [3.827, 4.25, 14.316], [1.303, 8.876, 9.792], [10.309, 3.35, 11.887], [2.765, 4.144, 6.432], [6.256, 7.944, 6.937], [5.876, 5.126, 12.938], [4.64, 6.861, 14.503], [8.501, 5.274, 8.174], [4.77, 1.715, 12.02], [6.557, 0.323, 5.599], [7.849, 10.387, 6.53], [5.372, 6.995, 15.991], [1.609, 9.045, 12.463], [1.267, 0.123, 5.405], [0.972, 2.183, 9.795], [5.297, 0.058, 7.888], [2.272, 2.344, 8.748], [1.971, 1.234, 7.618], [5.749, 4.013, 7.114], [7.004, 6.656, 6.319], [0.245, 6.289, 14.339], [10.047, 3.071, 24.151], [2.784, 9.862, 19.346], [4.598, 4.765, 20.878], [0.793, 6.749, 20.47], [7.262, 8.305, 20.925], [3.65, 4.82, 24.578], [2.207, 8.318, 23.056], [4.798, 6.568, 24.144], [3.174, 4.732, 19.292], [4.489, 7.994, 16.953], [2.006, 6.709, 18.908], [10.046, 6.57, 24.159], [6.047, 6.569, 22.559], [6.089, 1.318, 24.525], [0.578, 2.815, 20.466], [1.662, 4.814, 20.817], [8.898, 8.321, 24.586], [4.9, 8.441, 20.171], [8.901, 1.327, 24.586], [1.962, 1.271, 20.924], [8.899, 4.819, 24.581], [4.796, 10.066, 24.149], [0.94, 10.016, 20.248], [0.797, 10.064, 22.574], [7.204, 4.854, 20.841], [6.47, 3.71, 16.601], [10.083, 8.506, 20.307], [0.84, 4.822, 24.524], [5.137, 10.748, 18.527], [5.603, 5.491, 16.524], [7.716, 10.102, 19.016], [3.325, 10.067, 22.762], [9.26, 6.094, 15.043], [4.704, 1.266, 20.783], [3.536, 8.062, 18.706], [8.577, 3.072, 22.762], [0.841, 1.32, 24.524], [7.463, 8.32, 23.052], [9.614, 6.208, 19.472], [3.649, 8.318, 24.576], [10.048, 10.07, 24.161], [5.803, 6.552, 20.473], [8.576, 10.072, 22.775], [3.321, 6.569, 22.76], [8.391, 1.576, 18.804], [0.804, 3.069, 22.568], [9.425, 8.648, 12.041], [7.251, 1.465, 20.784], [0.795, 6.573, 22.572], [3.328, 3.067, 22.767], [6.09, 4.825, 24.524], [5.758, 3.07, 20.502], [3.65, 1.316, 24.58], [6.039, 10.192, 20.348], [9.182, 8.272, 17.304], [8.24, 4.718, 17.222], [0.681, 10.219, 18.161], [7.464, 1.322, 23.058], [1.982, 8.273, 21.009], [8.575, 6.572, 22.771], [6.089, 8.315, 24.52], [8.474, 8.213, 19.204], [7.46, 4.822, 23.052], [3.311, 1.322, 19.237], [4.796, 3.069, 24.156], [6.967, 3.276, 18.801], [6.05, 3.075, 22.574], [6.911, 7.606, 15.7], [0.84, 8.321, 24.534], [6.05, 10.065, 22.567], [2.212, 4.818, 23.051], [2.213, 1.318, 23.053], [2.969, 0.878, 17.145], [1.86, 2.895, 18.992], [4.681, 2.779, 16.222], [10.857, 10.57, 15.121], [0.824, 0.869, 16.679], [4.473, 6.282, 19.005], [8.259, 4.934, 19.01], [8.617, 9.341, 14.399], [4.959, 0.942, 16.665], [2.549, 4.061, 15.684], [8.781, 7.887, 15.546], [1.496, 2.578, 15.834], [7.158, 3.546, 14.704], [4.385, 3.087, 18.978], [9.417, 3.478, 19.576], [7.021, 8.313, 12.002], [7.622, 1.023, 14.548], [0.226, 7.911, 14.53], [1.356, 5.441, 15.139], [7.141, 6.647, 18.904], [6.913, 1.617, 16.917], [2.211, 2.202, 12.047], [9.682, 1.68, 17.261], [10.012, 1.091, 20.112], [-0.054, 9.546, 13.143]]}, "run_times": ["melt and quench of 2 cells with the learned potential PET-MAD, 64 runs (169 atoms): 2,205 to 4,944 s each on 4 vCPUs (AMD EPYC, Intel Xeon).", "r²SCAN relaxation, 128 runs (169 atoms): 111 to 1,099 s each on 16 vCPUs (AMD EPYC, Intel Xeon).", "HSE06 single point, 4 runs (169 atoms): 455 to 618 s each on 16 vCPUs (AMD EPYC)."]}